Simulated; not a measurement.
{"formula": "Cu2CoSnS4", "space_group": "I-42m", "property": "surface energy and band edges", "of": {"face": "(0 0 1)", "termination": "half a plane of Cu, with 2 S at 1.27 Å beneath it as cut"}, "method": {"name": "r²SCAN on a slab, with HSE06 for the band edges that are marked so", "program": "dft", "known_error": "Magnets with a gap are untested, and on ten faces of other crystals ionisation energies were on average 0.8 eV too low in r²SCAN and 0.4 eV off in HSE06, and up to 1.7 and 1.1 too low."}, "notes": ["Those differ slightly, which adds to the error of any difference between the runs, and can by itself fail a check.", "The slab was started in the crystal's magnetic order, and no other was tried at the face.", "The moments are sizes, for each element's outermost atoms, however deep those lie. Each is within a sphere whose radius is about 0.4 of its atom's shortest bond, so a change in that bond at the face changes the value by that alone.", "The cut leaves half of one plane on each side, and a face that ends in a whole plane can have very different values.", "The cut breaks 13.8 Cu–S (2.29 Å) bonds per nm², for the two new faces together.", "The slab's atoms weren't shaken in DFT, so any distortion that orders the orbitals at the face may have been missed. In our tests with a U on six faces whose ions have a choice of orbitals, shaking lowered two surface energies, by 12 and 23%.", "The slab is bare and stoichiometric. A learned potential (PET-OMat) chose its cut and starting positions, from which r²SCAN relaxed it, with its middle held. A reconstruction may have been missed.", "The values leave out spin–orbit coupling.", "The remaining notes are on the crystal's structure and ground state.", "r²SCAN can choose the wrong magnetic order, or give one to a crystal that really has none."], "caution": "Some of these results are doubtful; see the notes after them.", "values": {"surface_energy_J_per_m2": 0.46, "ionisation_energy_eV": 5.06, "electron_affinity_eV": 4.36, "ionisation_energy_hse06_eV": 5.58, "electron_affinity_hse06_eV": 4.05, "gap_at_face_eV": 0.69, "tensile_surface_stress_averaged_over_directions_N_per_m": -0.2, "outer_atoms_move_out_from_slab_middle_A": {"Cu": -1.06}, "moment_within_spheres_of_topmost_atoms_μB": {"Co": 2.28}, "their_moment_within_spheres_in_the_crystal_μB": {"Co": 2.25}}, "structure": {"cell": {"a": 5.382, "c": 10.712}, "sites": [["Cu", "4d", 0, 0.5, 0.25], ["Co", "2a", 0, 0, 0], ["Sn", "2b", 0, 0, 0.5], ["S", "8i", 0.2369, 0.2369, 0.1315]], "relaxed_in": "r²SCAN", "starting_structure": "a measured one from the Crystallography Open Database", "slab": {"atoms": 48, "thickness_A": 16.1, "surface_cell": {"a": 5.38, "b": 10.76, "gamma": 90.0}}}, "ground_state": {"method": "r²SCAN", "program": "dft", "energy_above_hull_meV_per_atom": 0, "magnetic_order": "antiferromagnetic"}, "notes_on_the_results": {"notes": ["Relaxing moves Cu atoms by up to 1.1 Å, so the values are of a face that has rearranged, and may no longer end as it was cut.", "The remaining notes are on the crystal's structure and ground state.", "Without a U, the gap in r²SCAN of a compound with moments on an open d shell can be several times too narrow."]}, "run_times": {"this_property": ["The learned potential PET-OMat, first guess at the structure, which DFT may not use (16 atoms): 11 s on 4 vCPUs (AMD EPYC).", "The learned potential PET-OMat, screening and relaxations of candidate slabs, 5 runs: from 47 s (at most 96 atoms, 1 face) to 5.3 min (at most 96 atoms, 12 faces) on 16 vCPUs, summing to 9.8 min.", "r²SCAN single point, 12 runs (spin-polarised): from 24 s (32 atoms, 6 k-points, cell with vacuum) to 9.9 min (48 atoms, 45 k-points, cell with vacuum) on 16 vCPUs, summing to 46 min.", "r²SCAN single point, 5 runs (spin-polarised, cell with vacuum): from 6.9 min to 12 min (both of those: 80 atoms, 45 k-points) on 32 vCPUs (AMD EPYC), summing to 48 min.", "r²SCAN single point, 2 runs (spin-polarised): 50 s (16 atoms, 126 k-points) and 2.9 min (32 atoms, 18 k-points, cell with vacuum) on 4 vCPUs.", "r²SCAN single point (16 atoms, 810 k-points, spin-polarised): 9 s on one H100 GPU.", "r²SCAN relaxation in a fixed cell, 6 runs (spin-polarised, cell with vacuum): from 37 s (32 atoms, 15 k-points, 5 steps) to 6.0 min (48 atoms, 18 k-points, 6 steps) on 16 vCPUs (AMD EPYC), summing to 15 min.", "r²SCAN single point with band energies, 2 runs (spin-polarised): 11 s (16 atoms, 64 k-points, bands at 1 k-point) and 2.6 min (48 atoms, 18 k-points, bands at 18 k-points, cell with vacuum) on 16 vCPUs (AMD EPYC).", "r²SCAN single point with band energies (16 atoms, 24 k-points, bands at 1 k-point, spin-polarised): 26 s on 4 vCPUs (AMD EPYC).", "HSE06 single point with band energies (16 atoms, 24 k-points, bands at 7 k-points, spin-polarised): 1.9 min on 16 vCPUs (AMD EPYC).", "HSE06 single point (32 atoms, 6 k-points, spin-polarised, cell with vacuum): 41 min on 16 vCPUs (AMD EPYC).", "HSE06 single point (48 atoms, 8 k-points, spin-polarised, cell with vacuum): 7.2 h on 32 vCPUs (AMD EPYC).", "r²SCAN relaxation in a fixed cell, 2 runs (80 atoms, 18 k-points, spin-polarised, cell with vacuum, 4 steps): 3.2 to 4.2 h each on 16 vCPUs (AMD EPYC).", "HSE06 single point, 3 runs (spin-polarised, cell with vacuum): from 8.1 min (32 atoms, 16 k-points) to 27 min (64 atoms, 8 k-points) on 16 vCPUs (AMD EPYC), summing to 53 min.", "HSE06 single point (64 atoms, 8 k-points, spin-polarised, cell with vacuum): 12 min on 32 vCPUs (AMD EPYC).", "HSE06 single point, with its SCF unconverged (48 atoms, 8 k-points, spin-polarised, cell with vacuum): 8.7 min on 32 vCPUs (AMD EPYC).", "r²SCAN single point, 15 runs (spin-polarised): from 25 s (16 atoms, 120 k-points) to 11 min (64 atoms, 54 k-points, cell with vacuum) on 16 vCPUs (AMD EPYC), summing to 68 min.", "r²SCAN single point, 3 runs (96 atoms, spin-polarised, cell with vacuum): from 10 min to 19 min (both of those: 54 k-points) on 32 vCPUs, summing to 44 min.", "r²SCAN relaxation in a fixed cell, 7 runs (spin-polarised, cell with vacuum): from 1.7 min (32 atoms, 20 k-points, 5 steps) to 7.3 min (64 atoms, 24 k-points, 5 steps) on 16 vCPUs (AMD EPYC), summing to 32 min.", "r²SCAN relaxation in a fixed cell, 2 runs (96 atoms, spin-polarised, cell with vacuum, 6 steps): 7.6 min (28 k-points) and 8.3 min (24 k-points) on 32 vCPUs (AMD EPYC).", "Together these used 490 vCPU-hours and 9 s of an H100.", "These runs were for 7 cuts of its faces together."]}}